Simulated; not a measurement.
{"formula": "Nb2GaC", "space_group": "P6_3/mmc", "property": "shifts of the vibrations at Γ with pressure", "method": {"name": "harmonic modes at Γ, from force constants by perturbation theory in r²SCAN, in cells with 2% less and more volume, with the shape and atoms relaxed", "program": "The DFT code, with our own scripts for the modes and their slopes", "known_error": "In our only test on a metal, Sb, the slope was nearly twice the measured one, while in 14 insulators without moments, half of 62 measured slopes, all under 10 cm⁻¹ per GPa, were met within 0.4."}, "notes": ["A Grüneisen parameter is −d ln ν/d ln V, and a slope is that times the frequency over the bulk modulus, both at zero pressure and 0 K.", "In our tests, two codes' Grüneisen parameters differed by up to 0.15 for lines above 170 cm⁻¹, and mostly by up to 0.4 for those from 90 to 150, and none under 90 was compared. For a line near 90 cm⁻¹ that pressure softens fast, they were −5.9 and −4.4.", "The k-points can move a metal's low modes far: in our tests a denser mesh raised one by half in one metal, and made a large imaginary one real in another."], "caution": "Some of these results are doubtful; see the notes after them.", "values": {"highest_mode_slope_cm-1_per_GPa": 3.5, "highest_mode_gruneisen_parameter": 1.01, "least_gruneisen_parameter_of_modes_from_50_cm-1": 0.85, "modes": [{"frequency_cm-1": 97, "symmetry": "E2g", "allowed_in": "Raman", "gruneisen_parameter": 2.3, "slope_cm-1_per_GPa": 1.2, "kinetic_energy_and_motion": "Ga 97%"}, {"frequency_cm-1": 116, "symmetry": "E1u", "allowed_in": "infrared", "gruneisen_parameter": 2.6, "slope_cm-1_per_GPa": 1.6, "kinetic_energy_and_motion": "Ga 74%, Nb 25%"}, {"frequency_cm-1": 171, "symmetry": "E2g", "allowed_in": "Raman", "gruneisen_parameter": 1.36, "slope_cm-1_per_GPa": 1.2, "kinetic_energy_and_motion": "Nb 97%"}, {"frequency_cm-1": 176, "symmetry": "E1g", "allowed_in": "Raman", "gruneisen_parameter": 0.85, "slope_cm-1_per_GPa": 0.8, "kinetic_energy_and_motion": "Nb 100%"}, {"frequency_cm-1": 249, "symmetry": "A2u", "allowed_in": "infrared", "gruneisen_parameter": 2.2, "slope_cm-1_per_GPa": 2.9, "kinetic_energy_and_motion": "Ga 74%, Nb 25%"}, {"frequency_cm-1": 255, "symmetry": "A1g", "allowed_in": "Raman", "gruneisen_parameter": 0.97, "slope_cm-1_per_GPa": 1.3, "kinetic_energy_and_motion": "Nb 100%"}, {"frequency_cm-1": 602, "symmetry": "A2u", "allowed_in": "infrared", "gruneisen_parameter": 1.19, "slope_cm-1_per_GPa": 3.9, "kinetic_energy_and_motion": "C 94%; stretches Nb–C"}, {"frequency_cm-1": 604, "symmetry": "B2u", "allowed_in": "neither Raman nor infrared", "gruneisen_parameter": 1.19, "slope_cm-1_per_GPa": 3.9, "kinetic_energy_and_motion": "C 94%; stretches Nb–C"}, {"frequency_cm-1": 631, "symmetry": "E2u", "allowed_in": "neither Raman nor infrared", "gruneisen_parameter": 1.01, "slope_cm-1_per_GPa": 3.4, "kinetic_energy_and_motion": "C 95%; stretches Nb–C"}, {"frequency_cm-1": 632, "symmetry": "E1u", "allowed_in": "infrared", "gruneisen_parameter": 1.01, "slope_cm-1_per_GPa": 3.5, "kinetic_energy_and_motion": "C 94%; stretches Nb–C"}], "other_modes_as_cm-1_and_gruneisen_parameter": [[83, 2.0], [125, 2.1], [176, 1.07], [288, 1.44]], "bulk_modulus_GPa": 186, "percent_change_of_axes_for_1_percent_of_volume": {"a": 0.35, "c": 0.3}}, "structure": {"cell": {"a": 3.139, "c": 13.551}, "sites": [["Nb", "4f", "1/3", "2/3", 0.59], ["Ga", "2c", "1/3", "2/3", 0.25], ["C", "2a", 0, 0, 0]], "relaxed_in": "r²SCAN", "starting_structure": "a calculated one from the Materials Project"}, "ground_state": {"method": "r²SCAN", "program": "dft", "energy_above_hull_meV_per_atom": 0, "magnetic_order": "none"}, "notes_on_the_results": {"notes": ["If it's really a metal, free electrons largely hide the infrared lines.", "A separate calculation of its harmonic spectrum, by frozen waves, found no imaginary mode at its own wavevectors."]}, "run_times": {"this_property": ["r²SCAN relaxation in a fixed cell, 5 runs (8 atoms, 1,024 k-points, 3 steps): 8 to 13 s each on 16 vCPUs (AMD EPYC), summing to 49 s.", "r²SCAN DFPT Γ-point phonons with their ground state, 3 runs (8 atoms, 1,024 k-points): 1.7 to 5.1 min each on 16 vCPUs (AMD EPYC), summing to 9.2 min.", "Together these used 2.7 vCPU-hours."]}}